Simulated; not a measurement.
{"formula": "Ag2CdGeTe4", "space_group": "I-42m", "property": "Raman spectrum", "method": {"name": "harmonic modes at Γ, from force constants by displacements in r²SCAN+rVV10, and Born charges and Raman tensors by perturbation theory in r²SCAN, with Placzek's formula for a powder's areas at 532 nm and 300 K, off resonance", "program": "The DFT code, with our own scripts for the modes, their symmetries and their areas", "known_error": "In our tests on 40 insulators, half of 110 measured Raman lines were met within 1.4%, and nine in ten within 7%."}, "notes": ["Those differ slightly, which adds to the error of any difference between the runs, and can by itself fail a check.", "Strongest means of largest area. Widths aren't calculated, and a narrow line may stand taller.", "Only a few kinds of bond are examined in naming a mode's motion, so it may also stretch others.", "Polar modes are given at their transverse frequencies, with only the Raman area that is scattered within about 15 cm⁻¹ of those. Their longitudinal and oblique waves scatter at other frequencies, and are left out of the lines, the total and the shares.", "Stability away from Γ wasn't calculated.", "The remaining notes are on the crystal's structure and ground state.", "r²SCAN+rVV10 puts Cu's and Ag's filled d levels too high, so such a compound's gap is typically 0.6 to 1.1 eV too narrow, and can close."], "caution": "Some of these results are doubtful; see the notes after them.", "structure": {"cell": {"a": 6.323, "c": 12.663}, "sites": [["Ag", "4d", 0, 0.5, 0.25], ["Cd", "2a", 0, 0, 0], ["Ge", "2b", 0, 0, 0.5], ["Te", "8i", 0.2335, 0.2335, 0.3756]], "relaxed_in": "r²SCAN+rVV10", "starting_structure": "a calculated one from the Open Quantum Materials Database"}, "values": {"lines_allowed_by_symmetry": 14, "strongest_line_cm-1": null, "strongest_line_percent_of_area": null, "strongest_line_efficiency_1e-9_per_cm_per_sr": null, "total_efficiency_1e-9_per_cm_per_sr": null, "lines": [{"frequency_cm-1": 23, "symmetry": "E", "area_percent_of_strongest": null, "kinetic_energy_and_motion": "Te 42%, Ag 30%, Cd 25%"}, {"frequency_cm-1": 32, "symmetry": "B1", "area_percent_of_strongest": null, "kinetic_energy_and_motion": "Ag 68%, Te 32%"}, {"frequency_cm-1": 54, "symmetry": "E", "area_percent_of_strongest": null, "kinetic_energy_and_motion": "Ag 48%, Te 40%"}, {"frequency_cm-1": 55, "symmetry": "B2", "area_percent_of_strongest": null, "kinetic_energy_and_motion": "Cd 48%, Te 37%"}, {"frequency_cm-1": 112, "symmetry": "B2", "area_percent_of_strongest": null, "kinetic_energy_and_motion": "Ag 74%, Te 20%; stretches Ag–Te"}, {"frequency_cm-1": 112, "symmetry": "E", "area_percent_of_strongest": null, "kinetic_energy_and_motion": "Ag 40%, Cd 36%, Te 18%"}, {"frequency_cm-1": 123, "symmetry": "A1", "area_percent_of_strongest": null, "kinetic_energy_and_motion": "Te 100%"}, {"frequency_cm-1": 138, "symmetry": "E", "area_percent_of_strongest": null, "kinetic_energy_and_motion": "Te 58%, Ag 28%; stretches Ag–Te"}, {"frequency_cm-1": 139, "symmetry": "A1", "area_percent_of_strongest": null, "kinetic_energy_and_motion": "Te 100%"}, {"frequency_cm-1": 140, "symmetry": "E", "area_percent_of_strongest": null, "kinetic_energy_and_motion": "Te 58%, Ag 31%; stretches Ag–Te"}, {"frequency_cm-1": 145, "symmetry": "B2", "area_percent_of_strongest": null, "kinetic_energy_and_motion": "Te 63%, Cd 36%"}, {"frequency_cm-1": 157, "symmetry": "B1", "area_percent_of_strongest": null, "kinetic_energy_and_motion": "Te 68%, Ag 32%; stretches Ag–Te"}, {"frequency_cm-1": 207, "symmetry": "E", "area_percent_of_strongest": null, "kinetic_energy_and_motion": "Ge 72%, Te 28%; stretches Ge–Te"}, {"frequency_cm-1": 224, "symmetry": "B2", "area_percent_of_strongest": null, "kinetic_energy_and_motion": "Ge 74%, Te 25%; stretches Ge–Te"}], "optical_modes_by_where_symmetry_allows_them": {"Raman": "2A1 + 2B1", "Raman and infrared": "4B2 + 6E", "neither Raman nor infrared": "A2"}, "mean_electronic_permittivity": null}, "ground_state": {"method": "r²SCAN+rVV10", "program": "dft", "energy_above_hull_meV_per_atom": 12, "magnetic_order": "none"}, "notes_on_the_results": {"notes": ["In r²SCAN+rVV10 the crystal has almost no gap, so any laser would be in resonance.", "In r²SCAN+rVV10 the gap is only 0.10 eV, just under our limit of 0.1 eV, below which the response to a field may not be converged.", "In r²SCAN+rVV10 the least direct gap is only 0.10 eV, under our limit of 0.7 eV, below which a response of third order depends strongly on the gap, and may not be converged. So the lines' areas, the permittivity and any longitudinal frequency are unsettled, and nothing that rests on them counts as a value.", "Its lines under 50 cm⁻¹ aren't counted among the strongest, in the shares or in the efficiencies. They lie close to the laser's own line, and their areas go nearly as the inverse square of an unsure frequency. As calculated, and in percent of the strongest line above 50 cm⁻¹, those areas are 11 at 23 and 5 at 32 cm⁻¹.", "By the unsettled areas, the line of largest area above 50 cm⁻¹, at 139 cm⁻¹ and of symmetry A1, has an efficiency of 639822 × 10⁻⁹ per cm and steradian, and 74% of the area of all the transverse lines above 50 cm⁻¹. Together, they have 867479 × 10⁻⁹ per cm and steradian.", "In the vibration at 139 cm⁻¹, with the largest move of an atom taken as 0.1 Å, the first-order changes of length include +0.10 Å for Ge–Te (2.62 Å long) and −0.05 Å for Ag–Te (2.75 Å long).", "With a least direct gap of only 0.10 eV in r²SCAN+rVV10, the Raman strengths are rough, and in our test a gap of 1.2 eV gave ZnO the wrong strongest line. They grow fast as a gap narrows, so any error in the gap shows in them, and a laser of 2.33 eV that is near the real gap, or above it, gives other strengths, by resonance.", "Spin–orbit coupling, which this spectrum leaves out, closes the crystal's calculated gap, and if it closes the real one these values don't hold."]}, "run_times": {"this_property": ["r²SCAN+rVV10 finite-difference Γ-point phonons with their ground state (8 atoms, 392 k-points): 6.0 min on 16 vCPUs (AMD EPYC).", "r²SCAN+rVV10 finite-difference Γ-point phonons with their ground state (8 atoms, 147 k-points): 72 s on 16 vCPUs (AMD EPYC).", "r²SCAN DFPT permittivity and Born charges with their ground state (8 atoms, 147 k-points, 8×8×8 k-mesh for the density and further k-points of its own for the field's response): 2.2 min on 16 vCPUs (AMD EPYC).", "r²SCAN DFPT Raman tensors and χ⁽²⁾ with their ground state (8 atoms, 4×4×4 k-mesh, 8×8×8 k-mesh for the density and further k-points of its own for the field's response): 42 min on 16 vCPUs (AMD EPYC).", "Together these used 14 vCPU-hours."]}}